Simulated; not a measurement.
{"formula": "MnSiO3", "space_group": "P-1", "property": "pair of antisites", "of": {"defect": "Mn and Si on each other's sites", "ends_as": "another defect, in which an exchanged atom lies far from the site that it was given", "charge": 0}, "method": {"name": "r²SCAN+U (U = 1.7 eV on Mn) supercell, relaxed in a fixed cell", "program": "dft", "known_error": "It wasn't checked against measurement; in seven tests a larger cell changed it by up to 0.34 eV, and may change it by more where the two atoms aren't neighbours or leave their sites."}, "notes": ["Two nearby atoms of unlike elements, from among Mn and Si, were exchanged in a ferrimagnetic supercell of 140 atoms that repeats every 9.7 Å, and all atoms were relaxed in the fixed cell.", "Only the neutral defect was calculated, though in a crystal with a gap a charged one may cost less.", "An element's sites are numbered in the order in which the structure lists them.", "The remaining notes are on the crystal's structure and ground state.", "In our tests on oxides of divalent Mn or Ni, the gap in r²SCAN with a U was mostly too narrow, by up to 1.8 eV.", "r²SCAN+U can choose the wrong magnetic order, or give one to a crystal that really has none."], "caution": "Some of these results are doubtful; see the notes after them.", "values": {"energy_to_exchange_two_nearby_atoms_eV": 1.18}, "structure": {"cell": {"a": 6.73, "b": 7.613, "c": 16.004, "alpha": 91.96, "beta": 96.12, "gamma": 94.8}, "sites": [["Mn", "2i", 0.0429, 0.0678, 0.1047], ["Mn", "2i", 0.0675, 0.5341, 0.606], ["Mn", "2i", 0.1595, 0.6146, 0.8059], ["Mn", "2i", 0.1725, 0.145, 0.3129], ["Mn", "2i", 0.1958, 0.6888, 0.0174], ["Mn", "2i", 0.2631, 0.2395, 0.5081], ["Mn", "2i", 0.3759, 0.8518, 0.2066], ["Si", "2i", 0.1205, 0.2065, 0.7517], ["Si", "2i", 0.2201, 0.8368, 0.4704], ["Si", "2i", 0.2412, 0.2878, 0.9342], ["Si", "2i", 0.3193, 0.9186, 0.663], ["Si", "2i", 0.3234, 0.4541, 0.1899], ["Si", "2i", 0.4227, 0.5413, 0.3807], ["Si", "2i", 0.4924, 0.8201, 0.9119], ["O", "2i", 0.0332, 0.6939, 0.4807], ["O", "2i", 0.0591, 0.1687, 0.9705], ["O", "2i", 0.0692, 0.3985, 0.7234], ["O", "2i", 0.0697, 0.922, 0.2253], ["O", "2i", 0.1379, 0.3059, 0.1933], ["O", "2i", 0.155, 0.7685, 0.6899], ["O", "2i", 0.1681, 0.0188, 0.4286], ["O", "2i", 0.1773, 0.4854, 0.9287], ["O", "2i", 0.2355, 0.1141, 0.6788], ["O", "2i", 0.2497, 0.3871, 0.3947], ["O", "2i", 0.2556, 0.8453, 0.9072], ["O", "2i", 0.2769, 0.6197, 0.1342], ["O", "2i", 0.2837, 0.2207, 0.8386], ["O", "2i", 0.3414, 0.8988, 0.5626], ["O", "2i", 0.3515, 0.0165, 0.1019], ["O", "2i", 0.3547, 0.48, 0.5773], ["O", "2i", 0.3794, 0.738, 0.4178], ["O", "2i", 0.4182, 0.5567, 0.2786], ["O", "2i", 0.448, 0.2651, 0.9958], ["O", "2i", 0.4612, 0.0717, 0.2862], ["O", "2i", 0.4946, 0.6535, 0.8422]], "relaxed_in": "r²SCAN+U (U = 1.7 eV on Mn)", "starting_structure": "a measured one from the Crystallography Open Database"}, "ground_state": {"method": "r²SCAN+U", "program": "dft", "energy_above_hull_meV_per_atom": 0, "magnetic_order": "ferrimagnetic", "kind_of_order_is_decided_in_this_method": false}, "notes_on_the_results": {"notes": ["The cheapest pair is Mn5–Si3 (3.14 Å), whose exchange takes 1.18 eV.", "The exchanged Si ends 1.1 Å from the site that it was given, so the energy is that of what the swap turns into, and not of a plain pair of antisites. The distances that shorten by 0.4 Å or more, to under 3.6 Å, are 2 O–Si from 2.09 to 1.63 Å, 1 O–Si from 2.96 to 1.64 Å, 1 Mn–O from 2.57 to 2.16 Å, 1 Mn–O from 2.86 to 2.39 Å, 1 Mn–Si from 3.72 to 3.27 Å, 1 Mn–Si from 4.47 to 3.54 Å and 14 more, which may include new bonds. One Si atom moves by 1.1 Å.", "The exchanged atoms' moments: Mn +3.9 μB, against −4.1 on its own site. Each is counted in a sphere whose size follows the atom's shortest bond, so part of a change can come from that. It has a net moment of 10.00 μB. The crystal's gap in r²SCAN+U is 3.22 eV, and the swap leaves no level deep in it, and no free electrons or holes. Its filled levels lie up to about 0.1 eV above the valence band.", "With a U, electrons can settle in several states. Those beside the swap weren't fully searched, and no start moved an electron between atoms, so a lower state may have been missed.", "A learned potential (PET-OMat) gave DFT its first guesses, and found no other low minimum by pushing the atoms around this pair, leaving aside any in which it goes back. Also relaxed: another Mn5–Si3 (3.14 Å), 0.01 eV higher. Further pairs were relaxed only with that potential, which puts Mn5–Si7 (2.89 Å), another Mn5–Si7 (2.89 Å), Mn3–Si7 (2.96 Å) and 236 more higher, though it can misrank them.", "The remaining notes are on the crystal's structure and ground state.", "The magnetic order is undecided, since the lowest states are too close to rank with confidence."]}, "run_times": {"this_property": ["The learned potential PET-OMat, relaxations of a supercell with an antisite pair (140 atoms, 241 defect positions): 32 min on 16 vCPUs (AMD EPYC).", "r²SCAN+U relaxation in a fixed cell, 5 runs (140 atoms, 4 k-points, spin-polarised): from 1.7 min to 2.2 min (both of those: 5 steps) on 16 vCPUs (AMD EPYC), summing to 9.9 min.", "r²SCAN+U single point, 4 runs (140 atoms, spin-polarised): from 61 s (4 k-points) to 3.1 min (12 k-points) on 16 vCPUs (AMD EPYC), summing to 8.4 min.", "r²SCAN+U single point, 2 runs (70 atoms, spin-polarised): 2.2 min (8 k-points) and 3.9 min (24 k-points) on 4 vCPUs (Intel Xeon).", "Together these used 14 vCPU-hours.", "Its runs, timed or not, include those on the perfect crystal."]}}